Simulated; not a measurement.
{"formula": "SrIrO3", "space_group": "R-3c", "property": "orbital make-up of the electronic states", "method": {"name": "r²SCAN, with Löwdin's projections of the states", "program": "our DFT code", "known_error": "In our tests on 61 crystals, our DFT code and VASP agreed within 0.05 eV on a centre and 1 point on a share nine times in ten, but another choice of orbitals often changes a share by 10 to 60% of itself, and typically moves a centre by 0.1 eV, or by 0.3 for an early metal's d and 0.7 for a metal's p."}, "notes": ["Our DFT code projects the states on free atoms' orbitals, made orthogonal by Löwdin's method, and our own script averages over energy, so counts and shares are approximate.", "A shell's centre is the mean energy of the middle 80% of its filled states, over all its element's atoms, and its marks are the means around their 10% and 90% points. Its count includes its share of the bonds, so a formally empty shell has one too.", "What a shell has below the lowest energy that is counted, as in the 2s bands of N, O and F, is left out, so its count can be short.", "Energies are from the Fermi level, and states are counted down to −12 eV. A shell may have gaps between its marks, so its centre is a mean and needn't be a level. Weight in a distant band can pull a mark far out, and the centre too.", "Densities of states are of both spins, and are converged to about 5%, except beside narrow peaks and in dips. Those at the Fermi level are averaged over about 0.1 eV, so beside a steep edge they take in its tail.", "The rest of the states lies in shells that aren't named, such as most elements' outer s, or in no orbital, as between the atoms. Most metals' empty p shells aren't projected on, so their neighbours' counts and shares take in part of that weight.", "The empty d shell of Sr is projected on for the shares, and not for the counts.", "The d shell of Sr is wide enough to take in part of the neighbours' states, so its weight at the Fermi level can be too high.", "These states are calculated without spin–orbit coupling, which would split Ir 5d.", "The remaining notes are on the crystal's structure and ground state.", "Without a U, r²SCAN can turn an insulating oxide or halide with moments into a metal.", "The magnetic orders were compared without spin–orbit coupling, which is strong on Ir, and can change which is lowest.", "r²SCAN can give a metal moments that are too large, or that the real one lacks, and can choose the wrong order."], "caution": "The crystal's structure or ground state is in some doubt; see the notes after the results.", "structure": {"cell": {"a": 5.671, "c": 13.228}, "sites": [["Sr", "6a", 0, 0, 0.25], ["Ir", "6b", 0, 0, 0], ["O", "18e", 0.4272, 0, 0.25]], "relaxed_in": "r²SCAN", "starting_structure": "a calculated one from the Open Quantum Materials Database"}, "values": {"filled_shells": {"Ir 5d": {"electrons_per_atom": 6.7, "centre_eV": -3.77, "lower_mark_eV": -7.4, "upper_mark_eV": -0.4}, "O 2p": {"electrons_per_atom": 5.0, "centre_eV": -4.27, "lower_mark_eV": -7.2, "upper_mark_eV": -1.4}}, "states_at_the_fermi_level_per_eV_per_atom": 0.37, "mean_states_per_eV_per_atom_in_ranges_from_the_fermi_level": {"−1.5 to 0 eV": 0.56, "−0.3 to 0 eV": 0.55, "0 to 0.3 eV": 0.33, "0 to 1.5 eV": 0.18}, "shares_at_the_fermi_level_percent": {"Ir 5d": 59, "O 2p": 36, "Sr 4d": 2, "the rest": 3}, "states_at_the_fermi_level_per_eV_per_atom_of_its_element": {"Sr 4d": 0.039, "Ir 5d": 1.09, "O 2p": 0.22}}, "ground_state": {"method": "r²SCAN", "program": "our DFT code", "energy_above_hull_meV_per_atom": 57, "magnetic_order": "ferromagnetic"}, "notes_on_the_results": {"notes": ["Within 1.5 eV of the Fermi level the density of states, per eV and atom and averaged over about 0.1 eV, is highest (0.90) at −0.35 eV. It stays above half of that from −1.13 to −0.12 eV. Within 1.5 eV of the Fermi level it is lowest (0.007) at +0.95 eV.", "The remaining notes are on the crystal's structure and ground state.", "The crystal lies 57 meV per atom above another structure of this formula, one built by analogy with a form of CaIrO₃, in space group Cmcm.", "Another structure of this formula, one from the Materials Project in space group C2/c, lies 21 meV per atom below the crystal.", "The Ir ions lie on a symmetry axis and, by a rough count from the net moment, may have their d level partly filled. Uniform strains that split it led to no clearly lower state, but no run started from a Jahn–Teller distortion that alternates from ion to ion. So r²SCAN could have missed a gap that needs such a distortion, or an order of the orbitals or charges.", "Spin–orbit coupling takes the ground state's largest spin moment from 0.47 to 0.25 μB."]}, "run_times": {"this_property": ["Our DFT code, r²SCAN single point with density of states, 2 runs (10 atoms, 8×8×8 k-mesh, 14×14×14 k-mesh for the density of states, spin-polarised): 36 to 56 s each on 16 vCPUs (Intel Xeon).", "Of these, the runs added for the analysis of the shells (methods run: r²SCAN) used 15 vCPU-minutes.", "Of these, the runs added for the analysis of the Fermi level (methods run: r²SCAN) used 9.6 vCPU-minutes.", "A calculation may also rest on runs that weren't added for it."]}}